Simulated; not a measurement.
{"series": "Ions by the loss of Cl from SiCl(NMe2)ₙ, in the gas", "what_changes": "the number of NMe2 ligands, n", "about": "These values are gathered from the members' own records, and the series may have further members that aren't given here. A pair of members is compared in the methods that have both. The methods disagree on it if two put it in opposite orders, each by more than any stated margin, and it's otherwise too close to tell if one is within that margin. Signs are counted likewise. A percentage is null where the mean size is within the margin. Agreement between methods doesn't show that they're right.", "quantities": [{"quantity": "the threshold at 0 K of dissociative attachment, with the electron on what is lost, in eV", "methods_and_checks": ["A threshold is the least energy that an electron has to bring for the parts at rest, with no barrier or resonance calculated, and a negative one means that the step gives out energy. Single points in PySCF, in a triple-zeta basis with diffuse functions (quadruple zeta for CCSD(T)), on ωB97X-D3(BJ) structures, with a shared spin–orbit shift and, unless the value is vertical, zero-point energy. A member may never have been made. Each ion has the lowest form that any start reached. Other isomers weren't searched for, and may lie lower. Thresholds of attachment aren't checked against measurements."], "members": [{"member": "e⁻ + SiCl → Si + Cl⁻", "ωB97M-V": 0.88, "PBE0-D3(BJ)": 0.9, "r²SCAN-D4": 0.88, "B2GP-PLYP-D3(BJ)": 0.82, "CCSD(T)": 0.8}, {"member": "e⁻ + SiCl(NMe2) → Si(NMe2) + Cl⁻", "ωB97M-V": 1.02, "PBE0-D3(BJ)": 0.93, "r²SCAN-D4": 0.89, "B2GP-PLYP-D3(BJ)": 0.94, "CCSD(T)": 0.95}, {"member": "e⁻ + SiCl(NMe2)2 → Si(NMe2)2 + Cl⁻", "ωB97M-V": -0.78, "PBE0-D3(BJ)": -0.47, "r²SCAN-D4": -0.4, "B2GP-PLYP-D3(BJ)": -0.61, "CCSD(T)": -0.69}, {"member": "e⁻ + SiCl(NMe2)3 → Si(NMe2)3 + Cl⁻", "ωB97M-V": 1.63, "PBE0-D3(BJ)": 1.47, "r²SCAN-D4": 1.37, "B2GP-PLYP-D3(BJ)": 1.55}], "agreement": {"margin": 0.05, "all methods": {"on_each_member's_sign": {"agree": 4, "disagree": 0}, "on_each_pair's_order": {"agree": 5, "disagree": 0, "too_close_to_tell": 1}}, "PBE0-D3(BJ) against ωB97M-V": {"on_each_member's_sign": {"agree": 4, "disagree": 0}, "on_each_pair's_order": {"agree": 5, "disagree": 0, "too_close_to_tell": 1}, "mean_difference": 0.02, "mean_absolute_difference_as_percent_of_the_mean_size": 13.5, "mean_absolute_difference_in_changes_between_members_as_percent_of_their_mean_size": 20.6}, "r²SCAN-D4 against ωB97M-V": {"on_each_member's_sign": {"agree": 4, "disagree": 0}, "on_each_pair's_order": {"agree": 5, "disagree": 0, "too_close_to_tell": 1}, "mean_difference": -0.0025, "mean_absolute_difference_as_percent_of_the_mean_size": 17.9, "mean_absolute_difference_in_changes_between_members_as_percent_of_their_mean_size": 27.8}, "B2GP-PLYP-D3(BJ) against ωB97M-V": {"on_each_member's_sign": {"agree": 4, "disagree": 0}, "on_each_pair's_order": {"agree": 6, "disagree": 0}, "mean_difference": -0.0125, "mean_absolute_difference_as_percent_of_the_mean_size": 9.0, "mean_absolute_difference_in_changes_between_members_as_percent_of_their_mean_size": 10.4}, "CCSD(T) against ωB97M-V": {"on_each_member's_sign": {"agree": 3, "disagree": 0}, "on_each_pair's_order": {"agree": 3, "disagree": 0}, "mean_difference": -0.02, "mean_absolute_difference_as_percent_of_the_mean_size": 9.0, "mean_absolute_difference_in_changes_between_members_as_percent_of_their_mean_size": 9.4}}}, {"quantity": "the threshold at 0 K of dissociative ionisation, in eV", "methods_and_checks": ["A threshold is the least energy that an electron has to bring for the parts at rest, with no barrier or resonance calculated, and a negative one means that the step gives out energy. Single points in PySCF, in a triple-zeta basis with diffuse functions (quadruple zeta for CCSD(T)), on ωB97X-D3(BJ) structures, with a shared spin–orbit shift and, unless the value is vertical, zero-point energy. A member may never have been made. Each ion has the lowest form that any start reached. Other isomers weren't searched for, and may lie lower. The check that follows covers only the members that are marked as within it. On 16 measured thresholds of dissociative ionisation (of halomethanes, three hydrides and three carbonyls), ωB97M-V is off by a mean of 0.25 eV (2.1%), which passes the limit of 3% that was set beforehand, as do its trends."], "members": [{"member": "e⁻ + SiCl → Si⁺ + Cl + 2 e⁻", "ωB97M-V": 12.36, "PBE0-D3(BJ)": 12.61, "r²SCAN-D4": 12.74, "B2GP-PLYP-D3(BJ)": 12.33, "CCSD(T)": 12.44}, {"member": "e⁻ + SiCl(NMe2) → Si(NMe2)⁺ + Cl + 2 e⁻", "ωB97M-V": 10.84, "PBE0-D3(BJ)": 10.99, "r²SCAN-D4": 11.04, "B2GP-PLYP-D3(BJ)": 10.8, "CCSD(T)": 10.87}, {"member": "e⁻ + SiCl(NMe2)2 → Si(NMe2)2⁺ + Cl + 2 e⁻", "ωB97M-V": 10.36, "PBE0-D3(BJ)": 10.39, "r²SCAN-D4": 10.4, "B2GP-PLYP-D3(BJ)": 10.27, "CCSD(T)": 10.36}, {"member": "e⁻ + SiCl(NMe2)3 → Si(NMe2)3⁺ + Cl + 2 e⁻", "ωB97M-V": 9.99, "PBE0-D3(BJ)": 9.97, "r²SCAN-D4": 9.96, "B2GP-PLYP-D3(BJ)": 9.86}], "agreement": {"margin": 0.05, "all methods": {"on_each_member's_sign": {"agree": 4, "disagree": 0}, "on_each_pair's_order": {"agree": 6, "disagree": 0}}, "PBE0-D3(BJ) against ωB97M-V": {"on_each_member's_sign": {"agree": 4, "disagree": 0}, "on_each_pair's_order": {"agree": 6, "disagree": 0}, "mean_difference": 0.103, "mean_absolute_difference_as_percent_of_the_mean_size": 1.0, "mean_absolute_difference_in_changes_between_members_as_percent_of_their_mean_size": 12.3}, "r²SCAN-D4 against ωB97M-V": {"on_each_member's_sign": {"agree": 4, "disagree": 0}, "on_each_pair's_order": {"agree": 6, "disagree": 0}, "mean_difference": 0.148, "mean_absolute_difference_as_percent_of_the_mean_size": 1.5, "mean_absolute_difference_in_changes_between_members_as_percent_of_their_mean_size": 18.3}, "B2GP-PLYP-D3(BJ) against ωB97M-V": {"on_each_member's_sign": {"agree": 4, "disagree": 0}, "on_each_pair's_order": {"agree": 6, "disagree": 0}, "mean_difference": -0.0725, "mean_absolute_difference_as_percent_of_the_mean_size": 0.7, "mean_absolute_difference_in_changes_between_members_as_percent_of_their_mean_size": 4.6}, "CCSD(T) against ωB97M-V": {"on_each_member's_sign": {"agree": 3, "disagree": 0}, "on_each_pair's_order": {"agree": 3, "disagree": 0}, "mean_difference": 0.0367, "mean_absolute_difference_as_percent_of_the_mean_size": 0.3, "mean_absolute_difference_in_changes_between_members_as_percent_of_their_mean_size": 4.0}}}, {"quantity": "the threshold at 0 K of dissociative attachment, with the electron on what remains, in eV", "methods_and_checks": ["A threshold is the least energy that an electron has to bring for the parts at rest, with no barrier or resonance calculated, and a negative one means that the step gives out energy. Single points in PySCF, in a triple-zeta basis with diffuse functions (quadruple zeta for CCSD(T)), on ωB97X-D3(BJ) structures, with a shared spin–orbit shift and, unless the value is vertical, zero-point energy. A member may never have been made. Each ion has the lowest form that any start reached. Other isomers weren't searched for, and may lie lower. Thresholds of attachment aren't checked against measurements."], "members": [{"member": "e⁻ + SiCl → Si⁻ + Cl", "ωB97M-V": 3.19, "PBE0-D3(BJ)": 2.97, "r²SCAN-D4": 2.92, "B2GP-PLYP-D3(BJ)": 3.08, "CCSD(T)": 2.92}, {"member": "e⁻ + SiCl(NMe2) → Si(NMe2)⁻ + Cl", "note": "The singlet of Si(NMe2)⁻ lies too close to its triplet to be sure of its spin.", "ωB97M-V": 4.56, "PBE0-D3(BJ)": 4.22, "r²SCAN-D4": 4.17, "B2GP-PLYP-D3(BJ)": 4.38, "CCSD(T)": 4.33}, {"member": "e⁻ + SiCl(NMe2)3 → Si(NMe2)3⁻ + Cl", "ωB97M-V": 4.09, "PBE0-D3(BJ)": 4.09, "r²SCAN-D4": 4.07, "B2GP-PLYP-D3(BJ)": 4.13}], "agreement": {"margin": 0.05, "all methods": {"on_each_member's_sign": {"agree": 3, "disagree": 0}, "on_each_pair's_order": {"agree": 3, "disagree": 0}}, "PBE0-D3(BJ) against ωB97M-V": {"on_each_member's_sign": {"agree": 3, "disagree": 0}, "on_each_pair's_order": {"agree": 3, "disagree": 0}, "mean_difference": -0.187, "mean_absolute_difference_as_percent_of_the_mean_size": 4.7, "mean_absolute_difference_in_changes_between_members_as_percent_of_their_mean_size": 24.8}, "r²SCAN-D4 against ωB97M-V": {"on_each_member's_sign": {"agree": 3, "disagree": 0}, "on_each_pair's_order": {"agree": 3, "disagree": 0}, "mean_difference": -0.227, "mean_absolute_difference_as_percent_of_the_mean_size": 5.7, "mean_absolute_difference_in_changes_between_members_as_percent_of_their_mean_size": 27.0}, "B2GP-PLYP-D3(BJ) against ωB97M-V": {"on_each_member's_sign": {"agree": 3, "disagree": 0}, "on_each_pair's_order": {"agree": 3, "disagree": 0}, "mean_difference": -0.0833, "mean_absolute_difference_as_percent_of_the_mean_size": 2.8, "mean_absolute_difference_in_changes_between_members_as_percent_of_their_mean_size": 16.1}, "CCSD(T) against ωB97M-V": {"on_each_member's_sign": {"agree": 2, "disagree": 0}, "on_each_pair's_order": {"agree": 1, "disagree": 0}, "mean_difference": -0.25, "mean_absolute_difference_as_percent_of_the_mean_size": 6.5, "mean_absolute_difference_in_changes_between_members_as_percent_of_their_mean_size": 2.9}}}]}